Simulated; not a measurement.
{"formula": "TaN", "space_group": "P-62m", "property": "dilute substitutional solute", "of": {"solute": "F", "on_the_site_of": "N"}, "method": {"name": "r²SCAN supercell, relaxed in a fixed cell and corrected for its strain", "program": "dft", "known_error": "In pure non-magnetic metals, plain r²SCAN missed 22 measured heats of solution by 0.13 eV on average and up to 0.5, 32 changes of volume by 0.6 Å³ and up to 3.8, with transition metals' the worst, and 18 bindings with a vacancy by 0.07 eV and up to 0.2, and all three heats at saturation were 0.3 to 0.7 eV too high; no compound was checked."}, "notes": ["One atom of F took the place of one of N in a supercell of 72 atoms that repeats every 10.2 Å, and the atoms were relaxed in the fixed cell.", "No site between the atoms was calculated. Each relaxation kept its starting symmetry, so a lower form with less would have been missed. Zero-point motion and the entropy of vibrations are left out.", "The values leave out spin–orbit coupling."], "values": {"replaces": "N", "heat_of_solution_from_its_element_eV": 0.08, "chemical_potential_of_the_replaced_atom_for_that_heat_from_its_element_eV": -2.33, "heat_of_solution_at_saturation_eV": 4.16, "change_of_volume_Å3_per_solute_atom": 4.1}, "structure": {"cell": {"a": 5.201, "c": 2.908}, "sites": [["Ta", "1a", 0, 0, 0], ["Ta", "2d", "1/3", "2/3", 0.5], ["N", "3f", 0.3923, 0, 0]], "relaxed_in": "r²SCAN", "starting_structure": "a measured one from the Crystallography Open Database"}, "ground_state": {"method": "r²SCAN", "program": "dft", "energy_above_hull_meV_per_atom": 0, "magnetic_order": "none"}, "notes_on_the_results": {"notes": ["Its heat of solution on N is 0.08 eV, counted from F₂ molecules. That is for the growth of the host that favours the solute most, with a chemical potential, counted from the element at 0 K, of −2.33 eV for N, in equilibrium with solid Ta₂N from the Materials Project. At saturation the heat on N is 4.16 eV, with chemical potentials, counted from the elements at 0 K, of −4.08 eV for F and −2.33 eV for N, in equilibrium with solid Ta₂N from the Materials Project and solid TaF₅ from the Materials Project. The higher that is, the less dissolves there. The other elements' sites weren't calculated, and may be cheaper.", "Relaxing moves the nearest atoms: 5 Ta by 0.11 Å outwards on average. By the cell's stress and the host's bulk modulus, each atom of F would swell the crystal by 4.1 Å³, or 36% of a mean atom's volume. For the fixed cell's strain, 0.01 eV has been taken off its energy there. No moment was put on the solute."]}, "run_times": {"this_property": ["Choice of a supercell: 3 s on 16 vCPUs (Intel Xeon).", "r²SCAN single point, 3 runs (6 atoms, 2,592 k-points): 24 to 29 s each on 4 vCPUs (AMD EPYC), summing to 80 s.", "r²SCAN single point, 2 runs (72 atoms): 85 s (3×3×3 k-mesh, spin-polarised) and 3.7 min (6×6×6 k-mesh) on 16 vCPUs (AMD EPYC).", "r²SCAN relaxation in a fixed cell, 2 runs (72 atoms, 3×3×3 k-mesh): 51 s (4 steps) and 62 s (5 steps) on 16 vCPUs (AMD EPYC).", "Together these used 2.0 vCPU-hours.", "Its runs, timed or not, include those on the perfect crystal, but not any shared ones behind its elements' energies and its competing phases."]}}